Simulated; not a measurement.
{"formula": "RbH2SeI", "space_group": "Pmma", "property": "band gap", "method": {"name": "HSE06, without phonons or spin–orbit coupling, but for the values that name the coupling", "program": "dft", "known_error": "In our tests on crystals other than halides to which it gave 4 to 6 eV, HSE06 missed 14 measured band gaps by 0.4 eV on average, nearly always too narrow, and 28 edges of absorption by as much, either way."}, "notes": ["The change that spin–orbit coupling makes to the gap is from HSE06 made self-consistent with it."], "caution": "The crystal's structure or ground state is in some doubt; see the notes after the results.", "values": {"band_gap_eV": 4.56, "gap_type": "direct", "valence_top_at": "Γ", "conduction_bottom_at": "Γ", "least_direct_gap_eV": 4.56, "band_gap_with_spin_orbit_eV": 4.36, "least_direct_gap_with_spin_orbit_eV": 4.36}, "structure": {"cell": {"a": 9.832, "b": 5.41, "c": 5.874}, "sites": [["Rb", "2a", 0, 0, 0], ["H", "4k", 0.25, 0.1976, 0.3616], ["Se", "2e", 0.25, 0, 0.5369], ["I", "2f", 0.25, 0.5, -0.0125]], "relaxed_in": "r²SCAN+rVV10", "starting_structure": "a calculated one, made by putting other elements into a structure from the Materials Project or the Crystallography Open Database and relaxing it with the learned potential PET-OMat"}, "ground_state": {"method": "r²SCAN+rVV10", "program": "dft", "energy_above_hull_meV_per_atom": 35, "band_gap_eV": 4.0, "band_gap_with_spin_orbit_eV": 3.81, "magnetic_order": "none"}, "notes_on_the_results": {"notes": ["The remaining notes are on the crystal's structure and ground state.", "The crystal's relaxation moved far from the starting structure."]}, "run_times": {"this_property": ["HSE06 single point with band energies (10 atoms, 18 k-points, bands at 5 k-points): 11 s on 16 vCPUs (AMD EPYC).", "HSE06 single point (10 atoms, 18 k-points): 4 s on 16 vCPUs (Intel Xeon 6975P-C).", "HSE06+SOC single point (10 atoms, 18 k-points): 28 s on 16 vCPUs (Intel Xeon 6975P-C).", "Together these used 11 vCPU-minutes."]}}